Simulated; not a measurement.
{"reaction": "[Au(NO₃)(H₂O)₃]²⁺ + NO₃⁻ ⇌ [Au(NO₃)₂(H₂O)₂]⁺ + H₂O", "what": "Binding of NO₃⁻, to give Au(III) with 2 × nitrate, at a net charge of +1", "ligand": {"name": "nitrate", "as_a_neutral_molecule": "HNO₃", "SMILES_without_its_movable_protons,_and_with_its_donors_numbered": "[O-:1][N+]([O-:2])=[O:3]"}, "about": "An equilibrium in water at 25 °C and infinite dilution, of the sort that decides what wet etches, cleans and polishes dissolve and keep in solution. A complex here has one central atom, and is given in its lowest form found, with whatever number of bound waters that has. Ions and ligands are crossed to fill series, so many of these species would really precipitate, polymerise or react further, or form too slowly to be seen, and none of that is considered.", "series": ["Binding of NO₃⁻, to give M(III) with 2 × nitrate, at a net charge of +1", "Binding of L, with a charge of −1, to give Au(III) with 2 × L, at a net charge of +1", "Binding of NO₃⁻, to give Au(III) with n × nitrate, at a net charge of +3 − n"], "method": {"solvent": "There are two models of the water, both inside a continuum. The fuller one gives each solute 12 explicit outer waters, beyond any that are bound to its centre. The other has no outer waters. The continuum has no hydrogen bonds, and hydrates small or highly charged ions too weakly, so without outer waters a reaction that neutralises charge is often too favourable by many powers of ten.", "structures": "The learned potential OrbMol-v2, with a cheap continuum and corrections from DFT, searched the number of bound waters, the donors, the protons' places, the shape and the conformation. The lowest forms were then relaxed in B3LYP-D4 by PySCF, in C-PCM water with SMD's radii, with def2-SVP on H to F, def2-TZVP on heavier atoms (less the main groups' f functions), and diffuse functions on N, chalcogens and halogens. They were ranked by their free energy in ωB97M-V, the main method, less 8 kJ/mol for each bound water, which is our estimate of its gain from outer waters. The lowest was given outer waters, as were any close second and any likely form with one or two more bound waters, which may last only among outer ones. The lowest of those was then taken, by that method and the potential's vibrations, or by DFT's own where those were in doubt. It's used in every method. The model with no outer waters uses the form from which that cluster was begun, which needn't be its own lowest. Except under its clusters, a species is described below as it is with no outer waters.", "outer_waters": "The learned potential searched about 250 arrangements of the outer waters on that form, and B3LYP-D4 relaxed the whole of the likeliest cluster in which the solute keeps its protons and ligands. Its vibrations are from one-sided differences of DFT's forces, less the potential's estimate of their anharmonic error. A solute X has the chemical potential of X(H₂O)₁₂, less that of (H₂O)₁₂ at a twelfth of the liquid's concentration. One minimum so stands for the liquid's many arrangements. Bound waters may come off as it relaxes, which leaves more than 12 outer ones, and those further ones are subtracted at water's own chemical potential. The solute's conformation isn't searched again among the waters, so it may keep an inner hydrogen bond that they would really open. A free ligand, or an ion with only water's ligands, usually has the mean of two or three independent searches. Any CCSD(T) value with outer waters is ωB97M-V's, plus what CCSD(T) changes in the reaction without them, in which each proton is for this counted as H₃O⁺ less H₂O. There is none if a species has another form among the waters.", "free_energies": "All methods share the terms for nuclear motion: a rigid rotor with B3LYP-D4's unscaled harmonic vibrations, from differences of its forces, with Grimme's free-rotor entropy for modes under about 100 cm⁻¹. Small imaginary wavenumbers, which waters' nearly free turns often give, count as real. The terms include the spin's multiplicity and the symmetry number, which for a complex and its clusters is that of its donors on the nearest ideal polyhedron, halved if it's chiral and its ligand isn't. A linear complex has the whole molecule's, if that is larger. Other forms, conformers and orbital degeneracy aren't counted. Solutes are at 1 mol/L, and water is the pure liquid.", "energies": "Final energies are single points by PySCF, in the def2-TZVPD basis with density fitting, in SMD's continuum of water at 25 °C, with SMD18's radii for Br and I and at least 2 Å for each metal. Elements past Kr have def2's scalar-relativistic core potentials, and there is no other relativity, no spin–orbit coupling and no counterpoise correction. The second continuum is C-PCM, with 1.2 times the van der Waals radii (1.32 Å for H, and at least 2.4 Å for metals) and no surface tensions. The values in a vacuum are on the same structures. There most ions with two or more negative charges don't bind their last electrons, which only the basis holds in. CCSD(T) is a composite estimate of its basis limit in a vacuum, with ωB97M-V's solvation energy added: Hartree–Fock in quadruple zeta, MP2's correlation extrapolated from triple and quadruple zeta (both by PySCF), and Psi4's DLPNO-CCSD(T) less its local MP2 in triple zeta, with its normal cut-offs, but for a tight one on pairs and looser ones on triples. The bases are jun-cc-pV(n+d)Z for H, B to F and Al to Cl, cc-pwCVnZ for the d block, and aug-cc-pwCVnZ less its highest diffuse shell for the heavier p block, with core potentials from Cu on. The d block's outer cores and the heavier p block's d shells are correlated, and other cores are frozen. On 14 small reactions of ours, the local approximation was 0.014 eV (0.6% of their mean size) from canonical CCSD(T) on average, and at most 0.04 eV (3%), and bound every complex a little too weakly.", "water": "With outer waters, a water molecule's chemical potential is the step from (H₂O)₁₂ to (H₂O)₁₃, by the means of about 16 searches of each. Without them, it's that of one molecule in the continuum, at 55.34 mol/L.", "properties": "Charges, spins and Wiberg's bond orders are of ωB97M-V's orbitals in SMD, in intrinsic atomic orbitals that are built on the free atoms' Hartree–Fock orbitals. The frontier levels are that calculation's too, where the lowest empty one is often a diffuse state, and the dipole is about the centre of mass.", "tests": "Of 464 species that were searched again with twice the starts, 13 came out over 14 kJ/mol lower with outer waters, which is 2.5 powers of ten in a constant, and 13 as much higher. The largest fall was 25 kJ/mol. Of 925 searches of outer waters on ions that had several, 1 ended over 25 kJ/mol above their middle one, or the lower of two. Such a stray is left out, but wouldn't be noticed in a complex with a ligand, which nearly always has only one. In 189 reactions with no outer waters, ωB97M-V/def2-QZVPPD was 2.9 kJ/mol from the main method on average (4.2% of their free energies' mean size). In 189 reactions with no outer waters, ωB97M-V by Psi4 was 0.9 kJ/mol from the main method on average (1.3% of their free energies' mean size).", "runs": "The runs below include those on rival forms, whose warnings needn't apply to the forms that are used."}, "results": [{"model": "with 12 outer waters", "equation": "[Au(NO₃)(H₂O)₃]²⁺ + NO₃⁻ ⇌ [Au(NO₃)₂(H₂O)₂]⁺ + H₂O", "known_error": "Against 553 binding constants that were measured, or follow from measured constants, ωB97M-V's values with 12 outer waters were 2.5 powers of ten off on average (50% of their mean size), with a mean error of +1.8. The other methods' average misses were: PBE0-D3(BJ) 3.3, r²SCAN-D4 2.9, CCSD(T) 2.5 (on 131). Between like-charged cases that differ only in the ion or the ligand, the 2741 changes were off by 67% of their measured mean size, and 92% of the 1754 of a power of ten or more had the right sign. Within one oxidation state, the 2708 changes were off by 67% of their measured mean size, and 92% of the 1736 of a power of ten or more had the right sign. The check of ωB97M-V, whose marks were 2 powers of ten, 50% and 85%, was missed. For the 270 with a ligand that we class, like this one, as binding by one donor, the mean error was +0.3, with a standard deviation of 1.9. For the 137 with this case's charges, the mean error was +1.3, with a standard deviation of 2.0. For the 27 with this ligand, the mean error was +0.6, with a standard deviation of 1.5. Too few have this ion to give an error for those.", "scatter": "Independent searches of one solute's outer waters scatter by about 6 kJ/mol, which here is a standard deviation of about 1.5 in the value.", "log₁₀ K of binding": {"ωB97M-V": 1.4, "PBE0-D3(BJ)": -0.2, "r²SCAN-D4": 2.2, "CCSD(T)": 3.6}, "agreement": "The 4 methods differ in sign, and span 3.8, or 271% of ωB97M-V's value. They share the structures and the model of the water, whose errors aren't in that spread."}, {"model": "with no outer waters", "equation": "[Au(NO₃)(H₂O)₃]²⁺ + NO₃⁻ ⇌ [Au(NO₃)₂(H₂O)₂]⁺ + H₂O", "known_error": "Against 553 binding constants that were measured, or follow from measured constants, ωB97M-V's values with no outer waters were 9.3 powers of ten off on average (185% of their mean size), with a mean error of +9.3. The other methods' average misses were: PBE0-D3(BJ) 10.0, r²SCAN-D4 10.1, LC-ωPBE-D3(BJ) 10.4, CCSD(T) 9.1 (on 188). Between like-charged cases that differ only in the ion or the ligand, the 2741 changes were off by 121% of their measured mean size, and 93% of the 1754 of a power of ten or more had the right sign. Within one oxidation state, the 2708 changes were off by 120% of their measured mean size, and 93% of the 1736 of a power of ten or more had the right sign. The check of ωB97M-V, whose marks were 2 powers of ten, 50% and 85%, was missed. For the 270 with a ligand that we class, like this one, as binding by one donor, the mean error was +6.9, with a standard deviation of 5.1. For the 137 with this case's charges, the mean error was +7.7, with a standard deviation of 4.2. For the 27 with this ligand, the mean error was +2.0, with a standard deviation of 1.7. Too few have this ion to give an error for those.", "log₁₀ K of binding": {"ωB97M-V": 9.1, "PBE0-D3(BJ)": 9.6, "r²SCAN-D4": 11.8, "LC-ωPBE-D3(BJ)": 8.5, "CCSD(T)": 11.4}, "agreement": "The 5 methods agree in sign, and span 3.3, or 36% of ωB97M-V's value. They share the structures and the model of the water, whose errors aren't in that spread.", "in_another_continuum": {"ωB97M-V in C-PCM": 17.6}}], "free_energy's_parts_kJ_per_mol": {"ωB97M-V energy in a vacuum": -961.9, "ωB97M-V SMD solvation": 904.7, "B3LYP-D4 nuclear motion, with spin and symmetry": 5.1, "total with no outer waters": -52.1, "ωB97M-V change to the model with outer waters": 44.2, "total with 12 outer waters": -8.0}, "species": [{"species": "[Au(NO₃)(H₂O)₃]²⁺", "spin": "singlet", "spins_tried": ["singlet"], "coordination_number": 4, "shape": "square planar", "opposite_each_other": ["H₂O and H₂O", "H₂O and O of NO₃"], "bonds_to_the_centre": [{"donor": "O of NO₃", "B3LYP-D4_lengths_Å": [1.979], "ωB97M-V_bond_orders": [0.51]}, {"donor": "H₂O", "B3LYP-D4_lengths_Å": [2.019, 2.02, 2.041], "ωB97M-V_bond_orders": [0.39, 0.39, 0.35]}], "ωB97M-V_charges_e": {"Au": 1.59, "NO₃": -0.52, "H₂O, on average": 0.31}, "most_positive_proton": {"on": "O", "ωB97M-V_charge_e": 0.48, "B3LYP-D4_bond_length_Å": 0.981}, "ωB97M-V_levels_eV": {"highest filled": -11.747, "lowest empty": -2.952}, "ωB97M-V_dipole_D": 14.99, "ωB97M-V_SMD_solvation_energy_kJ_per_mol": -1089.4, "CCSD_T1_diagnostic": 0.0216, "B3LYP-D4_zero_point_energy_kJ_per_mol": 250.1, "symmetry_number": 2, "searched": {"relaxations by the learned potential": 176, "constitutions ranked by DFT": 7, "forms that DFT began to relax": 8}, "its_clusters_with_outer_waters": [{"hydrogen_bonds_given_to_the_outer_waters": 6, "hydrogen_bonds_taken_from_them": 2, "ωB97M-V_charge_on_them_e": 0.84, "B3LYP-D4_bonds_to_the_centre_Å": {"O of NO₃": [2.01], "H₂O": [1.999, 2.003, 2.003]}, "ωB97M-V_chemical_potential_less_that_with_no_outer_waters_kJ_per_mol": -123.3}]}, {"species": "NO₃⁻", "spin": "singlet", "ωB97M-V_most_negative_donor's_charge_e": -0.6, "ωB97M-V_levels_eV": {"highest filled": -9.76, "lowest empty": 1.329}, "ωB97M-V_dipole_D": 0.0, "ωB97M-V_SMD_solvation_energy_kJ_per_mol": -255.6, "CCSD_T1_diagnostic": 0.0188, "B3LYP-D4_zero_point_energy_kJ_per_mol": 36.6, "symmetry_number": 6, "searched": {"relaxations by the learned potential": 132, "constitutions ranked by DFT": 1, "forms that DFT began to relax": 1}, "its_clusters_with_outer_waters": [{"hydrogen_bonds_given_to_the_outer_waters": 0, "hydrogen_bonds_taken_from_them": 5, "ωB97M-V_charge_on_them_e": -0.22, "ωB97M-V_chemical_potential_less_that_with_no_outer_waters_kJ_per_mol": 8.0}, {"hydrogen_bonds_given_to_the_outer_waters": 0, "hydrogen_bonds_taken_from_them": 5, "ωB97M-V_charge_on_them_e": -0.22, "ωB97M-V_chemical_potential_less_that_with_no_outer_waters_kJ_per_mol": 6.3}, {"hydrogen_bonds_given_to_the_outer_waters": 0, "hydrogen_bonds_taken_from_them": 6, "ωB97M-V_charge_on_them_e": -0.24, "ωB97M-V_chemical_potential_less_that_with_no_outer_waters_kJ_per_mol": 8.5}]}, {"species": "[Au(NO₃)₂(H₂O)₂]⁺", "spin": "singlet", "spins_tried": ["singlet"], "coordination_number": 4, "shape": "square planar", "opposite_each_other": ["H₂O and O of NO₃", "H₂O and O of NO₃"], "bonds_to_the_centre": [{"donor": "O of NO₃", "B3LYP-D4_lengths_Å": [1.988, 1.989], "ωB97M-V_bond_orders": [0.48, 0.48]}, {"donor": "H₂O", "B3LYP-D4_lengths_Å": [2.045, 2.046], "ωB97M-V_bond_orders": [0.34, 0.34]}], "ωB97M-V_charges_e": {"Au": 1.55, "NO₃, on average": -0.55, "H₂O, on average": 0.28}, "most_positive_proton": {"on": "O", "ωB97M-V_charge_e": 0.474, "B3LYP-D4_bond_length_Å": 0.98}, "ωB97M-V_levels_eV": {"highest filled": -11.366, "lowest empty": -2.603}, "ωB97M-V_dipole_D": 17.42, "ωB97M-V_SMD_solvation_energy_kJ_per_mol": -409.5, "CCSD_T1_diagnostic": 0.0217, "B3LYP-D4_zero_point_energy_kJ_per_mol": 220.7, "symmetry_number": 2, "searched": {"relaxations by the learned potential": 264, "constitutions ranked by DFT": 17, "forms that DFT began to relax": 9}, "B3LYP-D4_harmonic_wavenumbers_cm⁻¹": "67i 18 32 64 88 94 104 156 182 201 204 248 256 356 365 477 487 710 711 718 727 790 791 796 803 900 910 918 923 1317 1336 1597 1600 1634 1634 3635 3641 3706 3709", "B3LYP-D4_atoms_Å": "Au 0.000 0.000 0.000; O -0.979 -1.658 -0.495; N -0.364 -2.463 -1.399; O 0.725 -2.137 -1.820; O -1.002 -3.449 -1.685; O -0.623 0.887 -1.668; N -1.894 1.364 -1.651; O -2.545 1.246 -0.636; O -2.236 1.873 -2.693; O 0.702 -0.900 1.698; O 0.986 1.702 0.558; H 0.786 2.460 -0.030; H 1.681 -0.924 1.719; H 0.751 1.985 1.467; H 0.401 -1.829 1.774", "its_clusters_with_outer_waters": [{"hydrogen_bonds_given_to_the_outer_waters": 4, "hydrogen_bonds_taken_from_them": 2, "ωB97M-V_charge_on_them_e": 0.61, "B3LYP-D4_bonds_to_the_centre_Å": {"O of NO₃": [2.014, 2.019], "H₂O": [1.994, 2.0]}, "ωB97M-V_chemical_potential_less_that_with_no_outer_waters_kJ_per_mol": -80.5}], "the_first_cluster's_B3LYP-D4_atoms_Å": "Au 0.000 0.000 0.000; O -0.421 -1.509 -1.274; N 0.600 -1.999 -1.978; O 1.715 -1.542 -1.796; O 0.306 -2.884 -2.759; O -0.175 1.310 -1.520; N -1.407 1.684 -1.869; O -2.360 1.204 -1.281; O -1.457 2.496 -2.771; O 0.355 -1.338 1.444; O 0.321 1.508 1.264; H -0.131 2.408 0.903; H 1.096 -1.020 2.105; H -0.165 1.341 2.176; H -0.500 -1.538 2.022; O -0.974 1.281 3.418; H -1.841 0.959 3.092; H -0.643 0.576 4.026; O -1.656 -1.949 2.834; H -2.036 -2.660 2.261; H -2.292 -1.203 2.773; O -3.508 -1.231 0.009; H -3.067 -2.091 0.198; H -2.957 -0.793 -0.658; O -2.356 -3.641 0.825; H -1.426 -3.901 0.604; H -2.874 -4.460 0.837; O -3.330 0.261 2.235; H -4.171 0.175 2.711; H -3.443 -0.256 1.387; O -0.105 -1.100 7.613; H -0.962 -1.377 7.974; H 0.523 -1.763 7.941; O 0.136 5.638 2.056; H 0.144 5.416 3.000; H -0.386 6.454 2.001; O -0.031 -0.827 4.891; H -0.090 -0.967 5.868; H -0.601 -1.495 4.466; O 2.052 -0.675 3.194; H 1.415 -0.693 3.955; H 2.325 0.252 3.104; O 0.327 -4.020 0.401; H 0.551 -3.144 0.774; H 0.733 -4.661 1.003; O -0.827 3.585 0.523; H -0.519 4.342 1.081; H -1.766 3.405 0.795; O -3.354 2.921 1.265; H -3.351 2.003 1.622; H -3.698 3.469 1.986"}], "run_times": ["a search by a learned potential (OrbMol-v2, with a cheap continuum), with single points and forces by B3LYP-D4 in C-PCM water in PySCF (17 atoms): 275 s on 8 vCPUs (AMD EPYC).", "relaxation of the likeliest forms by B3LYP-D4 in C-PCM water, in PySCF, 2 runs (17 to 18 atoms): 535 to 1,247 s each on 8 vCPUs (AMD EPYC).", "a search by a learned potential (OrbMol-v2, with a cheap continuum), with single points by B3LYP-D4 in C-PCM water in PySCF, 2 runs (3 to 4 atoms): 18 to 36 s each on 8 vCPUs (AMD EPYC).", "relaxation of the likeliest forms by B3LYP-D4 in C-PCM water, in PySCF, 2 runs (3 to 4 atoms): 17 to 21 s each on 4 vCPUs (AMD EPYC).", "vibrations by B3LYP-D4 in C-PCM water, in PySCF, 2 runs (3 to 4 atoms): 5 to 14 s each on 4 vCPUs (AMD EPYC, Intel Xeon).", "def2-TZVPD single points in PySCF, in four functionals in SMD water, and in ωB97M-V also in C-PCM and a vacuum, 9 runs (3 to 15 atoms): 11 to 752 s each on 4 vCPUs (AMD EPYC, Intel Xeon).", "vibrations by B3LYP-D4 in C-PCM water, in PySCF, 2 runs (14 to 15 atoms): 152 to 318 s each on 16 vCPUs (AMD EPYC, Intel Xeon).", "a search of outer waters by a learned potential (OrbMol-v2, with a cheap continuum), 5 runs (40 to 51 atoms): 620 to 1,319 s each on 32 vCPUs (AMD EPYC).", "relaxation with outer waters by B3LYP-D4 in C-PCM water, in PySCF, 5 runs (40 to 51 atoms): 320 to 1,335 s each on 16 vCPUs (AMD EPYC, Intel Xeon).", "vibrations with outer waters by B3LYP-D4 in C-PCM water, in PySCF, 7 runs (40 to 51 atoms): 1,091 to 3,997 s each on 32 vCPUs (AMD EPYC, Intel Xeon).", "def2-TZVPD single points in PySCF, in three functionals in SMD water (50 atoms): 1,872 s on 16 vCPUs (AMD EPYC).", "def2-TZVPD single points in PySCF, in three functionals in SMD water, 3 runs (40 atoms): 1,095 to 1,129 s each on 8 vCPUs (Intel Xeon).", "a search by a learned potential (OrbMol-v2, with a cheap continuum), with single points and forces by B3LYP-D4 in C-PCM water in PySCF (18 atoms): 308 s on 16 vCPUs (AMD EPYC).", "def2-TZVPD single points in PySCF, in three functionals in SMD water (51 atoms): 1,825 s on 32 vCPUs (Intel Xeon)."]}